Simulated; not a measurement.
{"formula": "BeS", "space_group": "F-43m", "property": "the cohesive energy, and the share of it that comes from correlation", "method": {"name": "AFQMC on cohesion, starting from the crystal as relaxed in r²SCAN", "program": "Our DFT code; VASP 6.6.1", "as_run": ["Our DFT code calculated the energy by auxiliary-field quantum Monte Carlo (AFQMC) for the structure that r²SCAN relaxed, in a supercell of 8 atoms at one k-point, with a basis made from PBEsol's orbitals. VASP carried it to the infinite crystal by the random-phase approximation (RPA) on Hartree–Fock orbitals."], "by_quantity": ["cohesive energy: AFQMC"], "in_general": "Auxiliary-field quantum Monte Carlo (AFQMC), without a constraint, in a supercell of up to 168 electrons, carried to the infinite crystal by Hartree–Fock and the random-phase approximation (RPA). It leaves out vibrations and spin–orbit coupling. Our DFT code does the random walk, with harder atomic datasets than a ground state's, at their own cutoff. VASP gives Hartree–Fock and the RPA. Our own scripts choose the supercells, extrapolate in the basis and the k-mesh, and add the parts.", "caveats": ["The error is judged from tests against measurements, the walk's noise and the supercell's shape."]}, "notes": ["Our DFT code calculated the energy by auxiliary-field quantum Monte Carlo (AFQMC) for the structure that r²SCAN relaxed, in a supercell of 8 atoms at one k-point, with a basis made from PBEsol's orbitals. VASP carried it to the infinite crystal by the random-phase approximation (RPA) on Hartree–Fock orbitals.", "The error is judged from tests against measurements, the walk's noise and the supercell's shape. Much of it cancels between two forms of one formula, whose corrections have differed by about 0.02 eV per atom in our runs. The walk had 104 orbitals, and was carried to a complete basis by walking with more for each electron in a cell of 2 atoms."], "caution": "Some of these results are doubtful; see the notes after them.", "values": {"cohesive_energy_by_AFQMC_in_eV_per_atom": 4.59, "correction_by_AFQMC_to_the_cohesive_energy_in_eV_per_atom": -0.01, "share_of_the_cohesive_energy_that_comes_from_correlation_in_%": 27}, "structure": {"cell": {"a": 4.869}, "sites": [["Be", "4a", 0, 0, 0], ["S", "4c", 0.25, 0.25, 0.25]], "relaxed_in": "r²SCAN", "starting_structure": "a measured one from the Crystallography Open Database"}, "notes_on_the_results": {"notes": ["Cohesive energy by AFQMC: 4.59 ± 0.06 eV per atom, from free atoms that are calculated in the same way, without zero-point motion.", "r²SCAN itself gives 4.60 eV per atom, so the correction by AFQMC is −0.01 ± 0.06.", "That correction is no more than its error, so it doesn't settle whether the two methods disagree.", "On the same structure, Hartree–Fock gives 3.34 eV per atom, and with the RPA's correlation on its orbitals it gives 4.40. The walk adds 0.19 to that, since the RPA overstates the free atoms' correlation more than the crystal's. So correlation gives 27 ± 1% of the cohesive energy."], "on_the_method": {"uncertainty_of_the_calculation": {"cohesive energy": "0.06 eV per atom"}}}, "run_times": {"this_calculation": ["Our DFT code, PBEsol ground state (2 atoms, 5×5×5 k-mesh): 2 s on 4 vCPUs (Intel Xeon).", "Our DFT code, free-projection AFQMC energy with its PBEsol orbitals, 4 runs (1 k-point): from 9 s (2 atoms, 8 correlated electrons, 26 orbitals, statistical error of 0.7 meV per atom) to 3.1 min (8 atoms, 32 correlated electrons, 104 orbitals, statistical error of 0.9 meV per atom) on 16 vCPUs, summing to 4.0 min."]}}